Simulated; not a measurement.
{"formula": "SrBi2O4", "space_group": "C2/m", "property": "point defect", "of": {"defect": "Cl on O's site", "site": ["O", "4i", 0.2056, 0, 0.8501]}, "method": {"name": "r²SCAN+rVV10 supercell at one k-point, searched from several starting structures in PBEsol, relaxed in VASP, given its energies by single points in our DFT code, corrected for its size, and set against HSE06's band edges, with VASP's changes of energy in a larger supercell of 140 atoms", "program": "VASP 6.6.1 for the supercells' structures, with our DFT code for their energies, our DFT code for the band edges and the permittivity, and pydefect 0.10.1 for the correction", "known_error": "Twenty donors' levels were 0.15 eV from measured ones on average, but the seven deeper than 0.1 eV were 0.4 off and the worst 1.4; formation energies were 0.5 eV off for Schottky and Frenkel pairs, nearly all in halides, and a like calculation of neutral oxygen vacancies was 0.8 eV off; those tests had no larger supercell. All those tests but the oxygen vacancies' had VASP's energies for the supercells, and not our DFT code's. The cells weren't relaxed again in our DFT code, which would usually change the energies only slightly. A capture's relaxation and emission peak are more sensitive to that."}, "notes": ["Only the nearest neighbours are listed, so longer bonds may be left out. An element's sites are numbered in the order in which the structure lists them. In such a compound of Bi, HSE06's gap may be too wide as well as too narrow, and the levels' depths err with it. The edges' error also passes into the formation energies of charged states, and of those with a shallow or localised carrier.", "The remaining notes are on the crystal's structure and ground state.", "Without spin–orbit coupling, a wide gap in r²SCAN+rVV10 of an oxide of Bi is typically within about 10% of the measured edge of absorption.", "With spin–orbit coupling a gap in r²SCAN+rVV10 is usually too narrow, so it needn't be nearer the real one than the gap without."], "values": {"host_band_gap_eV": 3.73, "stable_charges": [1, -1], "further_charges_may_be_stable": true, "transition_levels": [{"charges": "+1/-1", "above_valence_band_eV": 3.1, "below_conduction_band_eV": 0.63}], "formation_energy_with_fermi_level_at_valence_band_top_eV": {"+1": -0.58, "0": 2.56, "-1": 5.61}, "formation_energy_with_fermi_level_in_mid_gap_eV": 1.28, "growth_for_these_energies": {"favours_the_defect": "most", "chemical_potentials_from_elements_at_0_K_eV": {"Cl": -2.65, "O": -2.24}, "in_equilibrium_with": ["elemental Bi", "solid Bi₂O₃ from the Materials Project", "solid SrBiO₂Cl from the Materials Project"]}, "capture_of_a_carrier": {"charge_before": -1, "captures": "hole", "zero_phonon_line_eV": 3.04, "relaxation_energy_eV": 0.87, "mean_phonon_energy_meV": 28, "huang_rhys_factor": 31.4, "classical_barrier_to_nonradiative_capture_eV": 1.35, "emission_peak_if_radiative_eV": 2.17, "emission_width_at_300_K_eV": 0.52}}, "structure": {"cell": {"a": 19.22, "b": 4.328, "c": 5.991, "beta": 93.55}, "sites": [["Sr", "4i", 0.2349, 0, 0.2605], ["Bi", "4i", 0.101, 0, 0.8121], ["Bi", "4i", 0.4248, 0, 0.7258], ["O", "4i", 0.0914, 0, 0.1713], ["O", "4i", 0.2056, 0, 0.8501], ["O", "4i", 0.3267, 0, 0.5764], ["O", "4i", 0.4057, 0, 0.0739]], "relaxed_in": "r²SCAN+rVV10", "starting_structure": "a calculated one from the Materials Project"}, "ground_state": {"method": "r²SCAN+rVV10", "program": "our DFT code", "energy_above_hull_meV_per_atom": 0, "magnetic_order": "none"}, "notes_on_the_results": {"notes": ["Charges from +1 to −1 were calculated, in a supercell of 56 atoms whose images lie 10.5 Å apart. There, at one mean-value k-point, away from Γ, VASP relaxed 39 defect structures with PBEsol, and then, with r²SCAN+rVV10, the best at each charge that the defect held. A relaxation stops, often at its first step in the second functional, once it is predicted to gain under 4 meV more in the first or 8 meV in the second, and that gain is counted. One that runs out of steps may have up to 50 meV left. The size correction (after Kumagai and Oba) uses a static permittivity of 9 to 26 by axis. Each of three sites of O had its own search through the charges. The numbers here are for the site O2, on which the defect costs least in r²SCAN+rVV10, to within 0.05 eV, at a charge of −1. Of the four sites that O has, only three were calculated.", "Aligned by the mean electrostatic potential, HSE06's valence-band top lies 0.52 eV below r²SCAN+rVV10's, and its conduction-band bottom 0.18 eV above r²SCAN+rVV10's, whose gap is 3.03 eV with the supercell's settings. These values leave out spin–orbit coupling, which narrows the ground state's gap by 0.17 eV. Unless it is said below, a deep level stays put while those edges move, so its depth changes by that edge's shift.", "The formation energies and levels are from single points in our DFT code with r²SCAN+rVV10, at the same k-point, on the structures that VASP relaxed: the perfect cell's and the defect's at charges of +1, 0 and −1. The elements' energies are our DFT code's too, as the chemical potentials are. The structures, the spins, the orbitals that decide which states count, the changes in the larger supercell and the relaxation that follows a capture are VASP's. So are r²SCAN's own gap and band edges above, and the energy by which the perfect crystal traps a carrier, which therefore compares only roughly with the energies here. Any other structure's energy is VASP's, plus the two codes' difference at the nearest of those charges.", "With r²SCAN+rVV10, VASP also relaxed the states that are stable or nearly so in a larger supercell, of 140 atoms whose images lie 14.5 Å apart, and corrected them likewise. That changed their energies by +0.04 eV at +1, −0.04 eV at 0 and −0.12 eV at −1. The results include those changes, while the structures, the relaxation that follows a capture and any other state's energy are the first cell's. Counting from the valence-band top, the first cell alone gave (+1/−1) at 3.18 eV.", "The level (+1/−1) takes more than one electron at once, but there the charge 0 lies 0.05 eV higher, so near that a negative U isn't shown.", "At a charge of +1, it has 1 Bi at 2.61 Å, 4 Sr at 2.84 to 3.43 Å and 1 O at 2.95 Å, where O had 1 Bi at 2.01 Å, 4 Sr at 2.49 to 3.61 Å and 1 O at 2.93 Å, and lies 0.3 Å off the site, and one Bi atom has moved 0.7 Å away from the defect's site. At a charge of −1, it has 1 Bi at 2.64 Å, 4 Sr at 2.83 to 3.53 Å and 3 O at 2.95 to 3.03 Å, where O had 1 Bi at 2.01 Å, 4 Sr at 2.49 to 3.61 Å and 3 O at 2.93 to 3.10 Å, and lies 0.4 Å off the site, and one O atom has moved 1.0 Å away from the defect's site.", "At a charge of −1 the defect can capture a hole from the valence-band top, which frees 3.04 eV. The atoms then move, by 5.4 amu^½ Å in mass-weighted distance, and give 0.87 eV to phonons, so the emission peaks at 2.17 eV. Of that relaxation, 0.21 eV is the correction for the cell's size, mostly for the ions' polarisation beyond it. The motion and its forces are only those within the cell. By the forces that set off that motion, the phonons' mean energy is 28 meV, and so the Huang–Rhys factor is 31. That makes the band 0.37 eV wide at half its height in the cold, and 0.52 eV at 300 K. The two states' parabolas cross 1.3 eV up, which is the classical barrier to capture without light. Any error in HSE06's gap passes into these energies. This capture is at the level (0/−1), 3.04 eV above the valence-band top and 0.69 eV below the conduction-band bottom. That isn't among the levels above, since the state at a charge of 0 misses being stable by 0.05 eV where it comes nearest. In that state, with one unpaired electron and 51% of the atoms' spin on one Bi, it has 1 Bi at 2.65 Å, 4 Sr at 2.85 to 3.40 Å and 4 O at 2.99 to 3.20 Å, where O had 1 Bi at 2.01 Å, 3 Sr at 2.49 to 2.55 Å and 4 O at 2.93 to 3.10 Å, and lies 0.4 Å off the site, and one Bi atom has moved 0.9 Å away from the defect's site. Stiff modes rule the phonons' mean energy, so the Huang–Rhys factor is a lower bound. The hole is taken from its band's edge, though by this method it first traps itself in this crystal, by 0.41 eV, which would lower the zero-phonon line by as much. In our tests in GaN, this method's emission peaks were 0.15 to 0.9 eV too low.", "At a charge of −1 the extra electrons spread widely from each of the search's usual starting structures that settled in PBEsol, whose conduction band lies too low. So four distorted starting structures were relaxed again at a k-point where that band lies 0.39 eV higher. The lowest structure that kept those electrons localised was relaxed in r²SCAN+rVV10 at the usual k-point, and kept them there too.", "The levels on the other sites are only for information, and are from r²SCAN+rVV10's energies in the first supercell, counted from HSE06's valence-band top. On O3 it costs 0.38 eV less in mid-gap, and has (+1/0) shallow, about 0.034 eV from the conduction-band bottom by a hydrogen-like model. On O1 it costs 0.35 eV more in mid-gap, and has (+1/−1) at 3.19 eV.", "Cl₂ and O₂ are taken as no richer than at 1000 K and 1 bar, and all else is at 0 K. With the Fermi level less than 0.58 eV above the valence-band top its energy is below zero, so it would form until it had pushed the Fermi level back. The supercell's shape and volume were held, and the strain around this Cl reaches its images, so the formation energies may be too high or too low."]}, "run_times": {"this_property": ["Our DFT code, r²SCAN single point, 2 runs (14 atoms): 7 s (36 k-points) and 18 s (160 k-points) on 4 vCPUs (AMD EPYC).", "Our DFT code, r²SCAN single point with band energies (14 atoms, 36 k-points, bands at 94 k-points): 7 s on 16 vCPUs (AMD EPYC).", "Our DFT code, r²SCAN single point with band energies, 3 runs (14 atoms): from 8 s (100 k-points, bands at 4 k-points) to 13 s (36 k-points, bands at 32 k-points) on 4 vCPUs (AMD EPYC), summing to 32 s.", "Our DFT code, HSE06 single point with band energies (14 atoms, 25 k-points, bands at 9 k-points): 52 s on 16 vCPUs (AMD EPYC).", "Our DFT code, r²SCAN DFPT Γ-point phonons, permittivity and Born charges with their ground state (14 atoms, 36 k-points, further k-points of its own for the field's response): 56 s on 4 vCPUs (AMD EPYC 9R45).", "pydefect, finite-size charge corrections, 44 runs: 2 to 3 s each on 4 vCPUs, summing to 96 s.", "Our DFT code, r²SCAN+rVV10 single point, 4 runs (56 atoms, 1 k-point): from 24 s (charged cell) to 36 s (spin-polarised) on 4 vCPUs (Intel Xeon), summing to 1.9 min.", "Our DFT code, r²SCAN+rVV10 single point with band energies (14 atoms, 100 k-points, bands at 4 k-points): 16 s on 4 vCPUs (Intel Xeon).", "Its runs, timed or not, include those on the perfect crystal, and any on an element, but not those behind its hull of competing phases."]}}